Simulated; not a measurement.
{"solid": "NiSi", "about": "A candidate conductor for atomic layer deposition. It was relaxed from a database's structure, with no shaking. No other forms were searched, so this needn't be the lowest or the usual one.", "method": "Plane-wave PAW DFT, with no Hubbard U or spin–orbit coupling. rev-vdW-DF2 made the structures, and the other functionals are single points on those. Each energy had a search for lower electronic states, and is extrapolated to no smearing. optB88-vdW is close kin to rev-vdW-DF2, so their agreement shows little, and RPBE has no dispersion, which leaves layered and molecular crystals strained or unbound. Every functional's thermal terms come from rev-vdW-DF2's harmonic phonons (by phonopy), at a fixed volume, with no electronic, magnetic or configurational entropy. Melting, sublimation and other changes of phase are ignored.", "lab_check": "Against 26 measured enthalpies of formation of silicides and aluminides, the mean absolute error was 0.032 eV an atom (5.9% of the mean size) in rev-vdW-DF2, 0.046 (8.6%) in r²SCAN+rVV10, 0.049 (9.1%) in optB88-vdW and 0.026 (4.8%) in RPBE. In rev-vdW-DF2, 226 differences between them of over 0.1 eV an atom (0.29 on average) were 15% off, and 100% had the right sign. So rev-vdW-DF2 met our pass mark (0.07 eV an atom and 15%, with differences under 50% off and 85% right in sign). Other solids weren't checked.", "formation_in_eV_an_atom": {"from": "solid Ni and solid Si", "static_energy": {"rev-vdW-DF2": -0.488, "r²SCAN+rVV10": -0.485, "optB88-vdW": -0.42, "RPBE": -0.467}, "agreement_on_that": "The methods agree on the sign, and range over 0.07 eV an atom, or 15% of their mean.", "enthalpy_at_298_K": {"rev-vdW-DF2": -0.49, "r²SCAN+rVV10": -0.486, "optB88-vdW": -0.421, "RPBE": -0.469}, "free_energy_at_200_°C": {"rev-vdW-DF2": -0.491, "r²SCAN+rVV10": -0.487, "optB88-vdW": -0.422, "RPBE": -0.47}, "free_energy_at_300_°C": {"rev-vdW-DF2": -0.491, "r²SCAN+rVV10": -0.488, "optB88-vdW": -0.423, "RPBE": -0.47}, "free_energy_at_400_°C": {"rev-vdW-DF2": -0.491, "r²SCAN+rVV10": -0.488, "optB88-vdW": -0.423, "RPBE": -0.471}}, "in_rev-vdW-DF2": {"space_group": "Pnma (62)", "volume_in_Å³_an_atom": 12.14, "shortest_distances_in_Å": {"Ni–Ni": 2.667, "Ni–Si": 2.278, "Si–Si": 2.681}, "structure": {"cell": {"a_Å": 5.156, "b_Å": 3.364, "c_Å": 5.6, "alpha": 90.0, "beta": 90.0, "gamma": 90.0}, "fractional_positions": "Si 0.3194 0.7500 0.0844; Si 0.6806 0.2500 0.9156; Si 0.8194 0.7500 0.4156; Si 0.1806 0.2500 0.5844; Ni 0.0077 0.2500 0.1889; Ni 0.9923 0.7500 0.8111; Ni 0.5077 0.2500 0.3111; Ni 0.4923 0.7500 0.6889"}, "phonons": {"atoms_in_the_supercell": 96, "highest_in_cm⁻¹_with_no_LO–TO_splitting": 397, "zero_point_energy_in_eV_an_atom": 0.047, "entropy_at_298_K_in_J/K_a_mole_of_formula_units": 47.3}}, "relaxed_in_each_other_functional": {"r²SCAN+rVV10": {"volume_changes_by_percent": -2.7}, "optB88-vdW": {"volume_changes_by_percent": 1.6}, "RPBE": {"volume_changes_by_percent": 2.8}}, "run_times": ["rev-vdW-DF2 relaxation of a crystal (8 atoms): 9 s on 16 vCPUs (AMD EPYC).", "rev-vdW-DF2 single point, with a search for lower electronic states (8 atoms): 19 s on 16 vCPUs (AMD EPYC).", "r²SCAN+rVV10 single point, with a search for lower electronic states (8 atoms): 26 s on 16 vCPUs (AMD EPYC).", "optB88-vdW single point, with a search for lower electronic states (8 atoms): 17 s on 16 vCPUs (AMD EPYC).", "RPBE single point, with a search for lower electronic states (8 atoms): 13 s on 16 vCPUs (AMD EPYC).", "rev-vdW-DF2 forces for phonopy's finite displacements, in the DFT code (96 atoms): 326 s on 16 vCPUs (AMD EPYC).", "r²SCAN+rVV10 relaxation of a crystal (8 atoms): 12 s on 16 vCPUs (AMD EPYC).", "optB88-vdW relaxation of a crystal (8 atoms): 11 s on 16 vCPUs (AMD EPYC).", "RPBE relaxation of a crystal (8 atoms): 9 s on 16 vCPUs (AMD EPYC)."]}